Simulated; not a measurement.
{"formula": "CrPt6Sn", "space_group": "P4/mmm", "property": "magnetic moments under pressure", "method": {"name": "r²SCAN, from cells of slightly less and more volume with the shape and atoms relaxed, at 0 K", "program": "dft", "known_error": "In our tests of r²SCAN on three strongly magnetic metals, the net moment's fall with pressure was within 12% of the measured one in two of them, but three times too small in YFe₂, and in 29 crystals whose d ln m/d ln V was 1 or more, another meta-GGA found no magnetic order in half, and typically differed by a factor of two in the rest."}, "notes": ["The values leave out spin–orbit coupling.", "The remaining notes are on the crystal's structure and ground state.", "r²SCAN puts the magnetic metals Cr, Fe and Co too low in energy beside many of their compounds, so one that has been made can seem unstable, most of all where that element is among its competing phases.", "r²SCAN can give a metal moments that are too large, or that the real one lacks, and can choose the wrong order."], "caution": "Some of these results are doubtful; see the notes after them.", "values": {"log_moment_slope_with_log_volume": 0.57, "hydrostatic_bulk_modulus_GPa": 227}, "structure": {"cell": {"a": 3.962, "c": 7.94}, "sites": [["Cr", "1a", 0, 0, 0], ["Pt", "1c", 0.5, 0.5, 0], ["Pt", "1d", 0.5, 0.5, 0.5], ["Pt", "4i", 0, 0.5, 0.2412], ["Sn", "1b", 0, 0, 0.5]], "relaxed_in": "r²SCAN", "starting_structure": "a calculated one from the Alexandria database"}, "ground_state": {"method": "r²SCAN", "program": "dft", "energy_above_hull_meV_per_atom": 22, "magnetic_order": "ferromagnetic"}, "notes_on_the_results": {"notes": ["With 2% less and more volume (steps of 0.02 in ln V), and the shape and atoms relaxed, in the same magnetic order, the pressure changes by +4.79 and −4.30 GPa, which is a bulk modulus of 227 GPa. Each 1% of volume changes a by 0.33% and c by 0.34%.", "The integral of the spin density's size, which is 0.49 μB per atom, changes by −1.15% when squeezed and by +1.12% when stretched, so d ln m/d ln V is 0.57. The net moment changes by −0.030 and +0.030 μB per formula unit.", "Its elastic constants didn't settle whether the structure is mechanically stable, and these results are for it with its symmetry kept."]}, "run_times": {"this_property": ["r²SCAN relaxation in a fixed cell, 5 runs (8 atoms, 810 k-points, spin-polarised): from 13 s (1 step) to 21 s (3 steps) on 16 vCPUs (AMD EPYC), summing to 83 s."]}}